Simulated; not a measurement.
{"formula": "MgZn", "space_group": "Cmcm", "property": "orbital make-up of the electronic states", "method": {"name": "r²SCAN, with Löwdin's projections of the states", "program": "our DFT code", "known_error": "In our tests on 61 crystals, our DFT code and VASP agreed within 0.05 eV on a centre and 1 point on a share nine times in ten, but another choice of orbitals often changes a share by 10 to 60% of itself, and typically moves a centre by 0.1 eV, or by 0.3 for an early metal's d and 0.7 for a metal's p."}, "notes": ["Our DFT code projects the states on free atoms' orbitals, made orthogonal by Löwdin's method, and our own script averages over energy, so counts and shares are approximate.", "A shell's centre is the mean energy of the middle 80% of its filled states, over all its element's atoms, and its marks are the means around their 10% and 90% points. Its count includes its share of the bonds, so a formally empty shell has one too.", "In our tests against measurement (in arXiv:1505.05245 and arXiv:2007.11150), r²SCAN put the d states of Zn and Cd 1.6 to 3.2 eV too high.", "Energies are from the Fermi level, and states are counted down to −17 eV. A shell may have gaps between its marks, so its centre is a mean and needn't be a level. Weight in a distant band can pull a mark far out, and the centre too.", "Densities of states are of both spins, and are converged to about 5%, except beside narrow peaks and in dips. Those at the Fermi level are averaged over about 0.1 eV, so beside a steep edge they take in its tail."], "caution": "Some of these results are doubtful; see the notes after them.", "structure": {"cell": {"a": 3.152, "b": 10.401, "c": 4.328}, "sites": [["Mg", "4c", 0, 0.1628, 0.25], ["Zn", "4c", 0, 0.4337, 0.25]], "relaxed_in": "r²SCAN", "starting_structure": "a guess, made by putting other elements into another crystal's structure, and relaxing or resizing it with learned potentials"}, "values": {"filled_shells": {"Zn 3d": {"electrons_per_atom": 10.0, "centre_eV": -7.69, "lower_mark_eV": -8.1, "upper_mark_eV": -7.3}}, "states_at_the_fermi_level_per_eV_per_atom": 0.28, "mean_states_per_eV_per_atom_in_ranges_from_the_fermi_level": {"−1.5 to 0 eV": 0.31, "−0.3 to 0 eV": 0.29, "0 to 0.3 eV": 0.28, "0 to 1.5 eV": 0.29}, "shares_at_the_fermi_level_percent": {"Zn 3d": 1, "the rest": 99}, "states_at_the_fermi_level_per_eV_per_atom_of_its_element": {"Zn 3d": 0.004}}, "ground_state": {"method": "r²SCAN", "program": "our DFT code", "energy_above_hull_meV_per_atom": 26, "magnetic_order": "none"}, "notes_on_the_results": {"notes": ["Within 1.5 eV of the Fermi level the density of states, per eV and atom and averaged over about 0.1 eV, is highest (0.34) at −0.60 eV. Within 1.5 eV of the Fermi level it is lowest (0.28) at +0.55 eV.", "The rest of the states lies in shells that aren't named, such as most elements' outer s, or in no orbital, as between the atoms. At the Fermi level it is so large that the named shells are a poor description. Most metals' empty p shells aren't projected on, so their neighbours' counts and shares take in part of that weight.", "The remaining notes are on the crystal's structure and ground state.", "Another structure of this formula, one built by analogy with a form of MgCo, in space group Fd-3m, lies 23 meV per atom below the crystal."]}, "run_times": {"this_property": ["Our DFT code, r²SCAN single point with density of states (4 atoms, 1,152 k-points, 7,260-point k-mesh for the density of states): 12 s on 16 vCPUs (AMD EPYC)."]}}